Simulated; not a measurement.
{"material": "ZnO with Li on 8.33% of the cation sites and Ga on 8.33% of the cation sites, stress-free", "series": ["ZnO with 4 Li on cation sites and 4 X on cation sites, in a cell of 48 formula units, stress-free: the element X changes", "ZnO with n Li on cation sites and n Ga on cation sites, in a cell of 48 formula units, stress-free: the number n changes"], "method": "Plane-wave PAW DFT in our DFT code, with static nuclei, in a neutral periodic cell of 48 formula units, Zn40Li4Ga4O48. Structures were searched with the learned potential PET-MAD, which also proposed the steps, and relaxed on r²SCAN+rVV10's forces at the k-point (¼, ¼, ¼). Values in r²SCAN, PBEsol and LDA are each relaxed again in that functional, on its own lattice, and HSE06's are single points on the r²SCAN+rVV10 structures. Energies, gaps and charges are taken on four k-points that include Γ, after a search for lower electronic states, which also tries spin in the main method, and in the others if the gap is narrow. A gap is between the last filled and the first empty level there, a defect's included. The smooth cutoff is centred at 570 eV, or 510 eV in HSE06. The cell's size and c/a are free, and it keeps its hexagonal or cubic shape. The cations are in one fixed quasi-random arrangement. Coordinations are Hoppe's effective ones, with their weighted bond lengths. The layered structure is the wurtzite's own cell, relaxed with each column's mean buckling held at zero, so it needn't be a minimum. Rock salt and zinc blende have a quasi-random arrangement of their own. Two cells' levels are lined up by the mean electrostatic potential at their O atoms. There is no vibrational, surface or interface energy.", "known_errors": ["The checks against measurements give mean differences, for r²SCAN+rVV10 unless another method is named. Our marks were set beforehand. A value's is in brackets, and changes between compositions or stresses have to be within 50% of their size, with 80% going the right way.", "The lattice constant a, against AlScN and GaScN films: 0.8% off on 13 values (mark 1%); the changes are 31% off; 9 of 9 go the right way. This met our marks.", "The ratio c/a, against AlScN, AlBN, GaScN and ZnMgO films: 0.9% off on 20 values (mark 1.5%); the changes are 33% off; 12 of 12 go the right way. This met our marks.", "The HSE06 gap, against AlScN, AlBN, AlYN and ZnMgO films: 12% off on 13 values (mark 10%); the changes are 39% off; 7 of 8 go the right way. This missed our marks.", "The dopant's share past which rock salt is lower than wurtzite, against where it first appears in films: 33% off on 4 values (mark 25%). This missed our marks. It's 49% against 35 to 40% in AlScN, 37% against 58% in ZnMgO, and 19% against 30% in AlCrN.", "Other dopants weren't checked, nor the effects of vacancies or strain.", "VASP's r²SCAN+rVV10 differs by 1% on 7 energies (of 339 meV per formula unit on average).", "In undoped crystals, on 33 energies (of 350 meV per formula unit on average), the differences from the RPA are 3% for r²SCAN+rVV10, 5% for r²SCAN, 9% for PBEsol, 6% for LDA and 4% for HSE06.", "A doped cell's stress-free phases are searched twice, the second time harder. So a lower form may remain.", "Another quasi-random arrangement of the dopants changed 36 energies between phases by 5% on average, and 27 meV per formula unit at most."], "energy_over_the_wurtzite_phase_meV_per_formula_unit": {"layered hexagonal (held flat)": {"r²SCAN+rVV10": 70.8, "r²SCAN": 81.7, "PBEsol": 84.1, "LDA": 82.6, "HSE06": 92.6, "methods_agree_on_the_sign": "yes"}, "rock salt": {"r²SCAN+rVV10": 87.5, "r²SCAN": 138.8, "PBEsol": 152.4, "LDA": 138.5, "HSE06": 192.8, "methods_agree_on_the_sign": "yes"}, "zinc blende": {"r²SCAN+rVV10": 0.6, "r²SCAN": 1.2, "PBEsol": -1.7, "LDA": -3.3, "HSE06": 5.0, "methods_agree_on_the_sign": "no"}}, "lowest_of_these": {"r²SCAN+rVV10": "wurtzite or zinc blende (within 2 meV)", "r²SCAN": "wurtzite or zinc blende (within 2 meV)", "PBEsol": "zinc blende or wurtzite (within 2 meV)", "LDA": "zinc blende", "HSE06": "wurtzite"}, "changes": {"from": "ZnO, stress-free", "the layered hexagonal (held flat) phase's energy over the wurtzite phase's, in meV per formula unit": {"r²SCAN+rVV10": -36.8, "r²SCAN": -37.1, "PBEsol": -37.6, "LDA": -41.8, "HSE06": -38.6, "methods_agree_on_the_sign": "yes"}, "the rock salt phase's energy over the wurtzite phase's, in meV per formula unit": {"r²SCAN+rVV10": -64.2, "r²SCAN": -67.1, "PBEsol": -71.8, "LDA": -78.2, "HSE06": -70.6, "methods_agree_on_the_sign": "yes"}, "the zinc blende phase's energy over the wurtzite phase's, in meV per formula unit": {"r²SCAN+rVV10": -16.8, "r²SCAN": -16.8, "PBEsol": -15.7, "LDA": -16.5, "HSE06": -17.9, "methods_agree_on_the_sign": "yes"}, "the wurtzite phase's gap, in eV": {"r²SCAN+rVV10": -0.11, "r²SCAN": -0.12, "PBEsol": -0.07, "LDA": -0.1, "HSE06": -0.19, "methods_agree_on_the_sign": "yes"}, "the wurtzite phase's last filled and first empty levels, in eV": {"HSE06": [0.25, 0.06]}}, "phases": {"wurtzite": {"search": "PET-MAD relaxed 51 starts, of which 51 kept this phase, and r²SCAN+rVV10 refined 2.", "r²SCAN+rVV10": {"a_A": 3.217, "c_A": 5.159, "c_over_a": 1.604, "mean_u": 0.3821, "least_and_most_buckling_of_a_column_A": [0.54, 0.65], "volume_per_cation_site_A3": 23.12, "by_element": {"Zn": {"coordination": 3.9, "bond_A": 1.961, "bader_charge_e": 1.29}, "Li": {"coordination": 4.0, "bond_A": 1.956, "bader_charge_e": 0.89}, "Ga": {"coordination": 4.0, "bond_A": 1.865, "bader_charge_e": 1.91}, "O": {"coordination": 3.9, "bond_A": 1.952, "bader_charge_e": -1.3}}}, "r²SCAN": {"a_A": 3.228, "c_A": 5.177}, "PBEsol": {"a_A": 3.222, "c_A": 5.18}, "LDA": {"a_A": 3.18, "c_A": 5.116}, "gap_eV": {"r²SCAN+rVV10": 1.1, "r²SCAN": 1.14, "PBEsol": 0.65, "LDA": 0.71, "HSE06": 2.38}}, "layered hexagonal (held flat)": {"r²SCAN+rVV10": {"a_A": 3.399, "c_A": 4.416, "c_over_a": 1.299, "mean_u": 0.5, "least_and_most_buckling_of_a_column_A": [0.0, 0.0], "volume_per_cation_site_A3": 22.09, "by_element": {"Zn": {"coordination": 4.4, "bond_A": 2.019, "bader_charge_e": 1.31}, "Li": {"coordination": 4.0, "bond_A": 2.008, "bader_charge_e": 0.9}, "Ga": {"coordination": 4.6, "bond_A": 1.922, "bader_charge_e": 1.95}, "O": {"coordination": 4.3, "bond_A": 2.007, "bader_charge_e": -1.33}}}, "r²SCAN": {"a_A": 3.407, "c_A": 4.438}, "PBEsol": {"a_A": 3.401, "c_A": 4.45}, "LDA": {"a_A": 3.359, "c_A": 4.392}, "gap_eV": {"r²SCAN+rVV10": 1.27, "r²SCAN": 1.32, "PBEsol": 0.81, "LDA": 0.9, "HSE06": 2.51}, "last_filled_and_first_empty_levels'_shifts_from_the_wurtzite_phase_eV": {"HSE06": [-0.03, 0.1]}}, "rock salt": {"search": "PET-MAD relaxed 51 starts, of which 51 kept this phase, and r²SCAN+rVV10 refined 2.", "r²SCAN+rVV10": {"a_A": 4.235, "volume_per_cation_site_A3": 18.99, "by_element": {"Zn": {"coordination": 5.9, "bond_A": 2.119, "bader_charge_e": 1.33}, "Ga": {"coordination": 6.0, "bond_A": 2.009, "bader_charge_e": 1.97}, "Li": {"coordination": 5.9, "bond_A": 2.163, "bader_charge_e": 0.9}, "O": {"coordination": 5.9, "bond_A": 2.111, "bader_charge_e": -1.35}}}, "r²SCAN": {"a_A": 4.248}, "PBEsol": {"a_A": 4.247}, "LDA": {"a_A": 4.196}, "gap_eV": {"r²SCAN+rVV10": 1.75, "r²SCAN": 1.74, "PBEsol": 1.07, "LDA": 1.3, "HSE06": 2.94}, "last_filled_and_first_empty_levels'_shifts_from_the_wurtzite_phase_eV": {"HSE06": [-0.17, 0.39]}}, "zinc blende": {"search": "PET-MAD relaxed 51 starts, of which 51 kept this phase, and r²SCAN+rVV10 refined 2.", "r²SCAN+rVV10": {"a_A": 4.519, "volume_per_cation_site_A3": 23.08, "by_element": {"Zn": {"coordination": 3.9, "bond_A": 1.962, "bader_charge_e": 1.28}, "Ga": {"coordination": 4.0, "bond_A": 1.86, "bader_charge_e": 1.9}, "Li": {"coordination": 3.9, "bond_A": 1.948, "bader_charge_e": 0.89}, "O": {"coordination": 3.9, "bond_A": 1.951, "bader_charge_e": -1.3}}}, "r²SCAN": {"a_A": 4.534}, "PBEsol": {"a_A": 4.53}, "LDA": {"a_A": 4.472}, "gap_eV": {"r²SCAN+rVV10": 1.19, "r²SCAN": 1.23, "PBEsol": 0.73, "LDA": 0.81, "HSE06": 2.44}, "last_filled_and_first_empty_levels'_shifts_from_the_wurtzite_phase_eV": {"HSE06": [-0.13, -0.07]}}}, "r²SCAN+rVV10_structure_of_the_wurtzite_phase": {"cell_A": [[9.651, 0.0, 0.0], [0.0, 11.144, 0.0], [0.0, 0.0, 10.318]], "fractional_positions": {"Zn": "0.9975 0.9988 0.9963; 0.1688 0.2490 0.9975; 0.0017 0.1643 0.2491; 0.1674 0.4136 0.2512; 0.0039 0.9987 0.5010; 0.1705 0.2440 0.5027; 0.0014 0.1654 0.7509; 0.1730 0.4191 0.7505; 0.0008 0.5003 0.9977; 0.1701 0.7524 0.9910; 0.0010 0.6696 0.2529; 0.1696 0.9207 0.2545; 0.0003 0.5014 0.5077; 0.1648 0.7553 0.5098; 0.0021 0.6685 0.7538; 0.1725 0.9164 0.7458; 0.3379 0.9998 0.9922; 0.5016 0.2470 0.9923; 0.3344 0.1631 0.2510; 0.4966 0.4123 0.2478; 0.4971 0.2452 0.5059; 0.3377 0.1658 0.7442; 0.3363 0.5011 0.9903; 0.4985 0.7541 0.9857; 0.5015 0.9238 0.2485; 0.4983 0.7578 0.5092; 0.4978 0.9180 0.7496; 0.8299 0.2450 0.9959; 0.6630 0.1622 0.2446; 0.6605 0.0003 0.4977; 0.8315 0.2446 0.5040; 0.6619 0.1665 0.7534; 0.8305 0.4150 0.7536; 0.6632 0.4968 0.9891; 0.8308 0.7559 0.9958; 0.8306 0.9215 0.2497; 0.6639 0.4984 0.5103; 0.8347 0.7537 0.5058; 0.6619 0.6652 0.7516; 0.8301 0.9192 0.7535", "Li": "0.3343 0.0001 0.5002; 0.4992 0.4171 0.7517; 0.3347 0.6666 0.7524; 0.6669 0.9998 0.9977", "Ga": "0.3333 0.6651 0.2497; 0.3342 0.4993 0.5078; 0.8344 0.4160 0.2526; 0.6673 0.6664 0.2539", "O": "0.0006 0.9983 0.1898; 0.1665 0.2513 0.1902; 0.9998 0.1688 0.4387; 0.1743 0.4227 0.4431; 0.9998 0.9995 0.6907; 0.1658 0.2524 0.6912; 0.0004 0.1679 0.9428; 0.1665 0.4179 0.9430; 0.9924 0.4970 0.1971; 0.1760 0.7442 0.1944; 0.9998 0.6657 0.4412; 0.1672 0.9142 0.4398; 0.9991 0.4991 0.6948; 0.1677 0.7474 0.6945; 0.9988 0.6674 0.9486; 0.1662 0.9180 0.9401; 0.3331 0.9981 0.1847; 0.4993 0.2515 0.1878; 0.3339 0.1685 0.4373; 0.4920 0.4239 0.4394; 0.3342 0.0010 0.6876; 0.5015 0.2542 0.6910; 0.3321 0.1673 0.9376; 0.4989 0.4154 0.9452; 0.3320 0.5070 0.1941; 0.5010 0.7361 0.1976; 0.3337 0.6571 0.4327; 0.4990 0.9135 0.4344; 0.3336 0.5024 0.6818; 0.4996 0.7489 0.6923; 0.3339 0.6666 0.9460; 0.5036 0.9176 0.9405; 0.6674 0.9989 0.1868; 0.8328 0.2602 0.1941; 0.6656 0.1698 0.4354; 0.8328 0.4177 0.4330; 0.6668 0.0012 0.6863; 0.8340 0.2498 0.6914; 0.6673 0.1645 0.9421; 0.8344 0.4159 0.9470; 0.6750 0.5035 0.1999; 0.8244 0.7442 0.1954; 0.6661 0.6647 0.4333; 0.8330 0.9170 0.4396; 0.6683 0.4996 0.6935; 0.8322 0.7488 0.6936; 0.6672 0.6649 0.9469; 0.8325 0.9177 0.9417"}}, "run_times": ["one phase's search with PET-MAD, and its r²SCAN+rVV10 relaxations in our DFT code, 6 runs (96 atoms): 61 to 374 s each on 8 vCPUs (AMD EPYC, Intel Xeon).", "one route's r²SCAN+rVV10 relaxations and elastic bands in our DFT code, with starts and steps from PET-MAD (96 atoms): 540 s on 8 vCPUs (Intel Xeon).", "r²SCAN+rVV10 single points in our DFT code, with a search for lower electronic states and Bader charges (96 atoms): 771 s on 8 vCPUs (Intel Xeon).", "the phases, bands and saddle relaxed again in r²SCAN, in our DFT code, with steps from PET-MAD (96 atoms): 894 s on 8 vCPUs (Intel Xeon).", "r²SCAN single points in our DFT code, with a search for lower electronic states (96 atoms): 159 s on 8 vCPUs (Intel Xeon).", "the phases, bands and saddle relaxed again in PBEsol, in our DFT code, with steps from PET-MAD (96 atoms): 514 s on 8 vCPUs (Intel Xeon).", "PBEsol single points in our DFT code, with a search for lower electronic states (96 atoms): 200 s on 8 vCPUs (AMD EPYC).", "the phases, bands and saddle relaxed again in LDA, in our DFT code, with steps from PET-MAD (96 atoms): 517 s on 8 vCPUs (Intel Xeon).", "LDA single points in our DFT code, with a search for lower electronic states (96 atoms): 83 s on 8 vCPUs (AMD EPYC).", "HSE06 single points in our DFT code, with a search for lower electronic states (96 atoms): 41 s on one H100."]}